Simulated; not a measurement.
{"formula": "SnGe3O8", "space_group": "Immm", "property": "point defect", "of": {"defect": "interstitial O"}, "method": {"name": "r²SCAN supercell at one k-point, searched from several starting structures in PBEsol, corrected for its size, and set against HSE06's band edges, with the energies of the states that are stable or nearly so from a larger supercell of 252 atoms", "program": "VASP 6.6.1, with our DFT code for the band edges and the permittivity, and pydefect 0.10.1 for the correction", "known_error": "This sort of defect wasn't checked systematically, but donors' levels deeper than 0.1 eV were 0.4 eV from measured ones on average, and anion vacancies' 0.6 eV; formation energies were 0.5 eV off for Schottky and Frenkel pairs, nearly all in halides, and a like calculation of neutral oxygen vacancies was 0.8 eV off; those tests had no larger supercell."}, "notes": ["Charges from +2 to −2 were calculated, in a supercell of 96 atoms whose images lie 10.8 Å apart. There, at one mean-value k-point, away from Γ, VASP relaxed 31 defect structures with PBEsol, and then, with r²SCAN, the best at each charge that the defect held. A relaxation stops, often at its first step in the second functional, once it is predicted to gain under 4 meV more in the first or 8 meV in the second, and that gain is counted. One that runs out of steps may have up to 50 meV left. The size correction (after Kumagai and Oba) uses a static permittivity of 10.8 to 19.6 by axis.", "O₂ is taken as no richer than at 1000 K and 1 bar, and all else is at 0 K.", "The remaining notes are on the crystal's structure and ground state.", "The gap of an oxide of Zn, Cd, In or tetravalent Sn in r²SCAN is often half the real one."], "caution": "Some of these results are doubtful; see the notes after them.", "structure": {"cell": {"a": 5.914, "b": 6.322, "c": 6.424}, "sites": [["Sn", "2a", 0, 0, 0], ["Ge", "2b", 0, 0.5, 0.5], ["Ge", "4f", 0.2527, 0.5, 0], ["O", "4i", 0, 0, 0.3144], ["O", "4j", 0.5, 0, 0.3107], ["O", "8n", 0.2667, 0.1998, 0]], "relaxed_in": "r²SCAN", "starting_structure": "an ordered model of a disordered alloy, made by putting other elements into a structure from the Materials Project or the Crystallography Open Database and relaxing it with the learned potential PET-OMat"}, "values": {"host_band_gap_eV": 3.28, "stable_charges": [1, 0, -2], "transition_levels": [{"charges": "+1/0", "above_valence_band_eV": 1.0, "below_conduction_band_eV": 2.27}, {"charges": "0/-2", "above_valence_band_eV": 3.22, "below_conduction_band_eV": 0.06}], "formation_energy_with_fermi_level_at_valence_band_top_eV": {"+2": 3.65, "+1": 3.22, "0": 4.23, "-1": 7.66, "-2": 10.67}, "formation_energy_with_fermi_level_in_mid_gap_eV": 4.23, "growth_for_these_energies": {"favours_the_defect": "most", "chemical_potentials_from_elements_at_0_K_eV": {"O": -1.1}, "in_equilibrium_with": ["the phases into which the crystal would decompose, in its place", "O₂ gas at 1000 K and 1 bar"]}, "opposite_growth": {"chemical_potentials_from_elements_at_0_K_eV": {"O": -2.73}, "in_equilibrium_with": ["the phases into which the crystal would decompose, in its place", "elemental Ge", "solid SnO₂ from the Materials Project"], "adds_to_formation_energy_eV": 1.63}, "unpaired_electrons": {"+1": 1, "0": 0, "-2": 0}, "capture_of_a_carrier": {"charge_before": 1, "captures": "electron", "zero_phonon_line_eV": 2.27, "relaxation_energy_eV": 1.03, "mean_phonon_energy_meV": 70, "huang_rhys_factor": 14.6, "classical_barrier_to_nonradiative_capture_eV": 0.38, "emission_peak_if_radiative_eV": 1.24, "emission_width_at_300_K_eV": 0.68}}, "ground_state": {"method": "r²SCAN", "program": "our DFT code", "energy_above_hull_meV_per_atom": 42, "magnetic_order": "none"}, "notes_on_the_results": {"notes": ["Aligned by the mean electrostatic potential, HSE06's valence-band top lies 0.92 eV below r²SCAN's, and its conduction-band bottom 0.29 eV above r²SCAN's, whose gap is 2.07 eV with the supercell's settings. These values leave out spin–orbit coupling, which hardly changes the ground state's gap. Unless it is said below, a deep level stays put while those edges move, so its depth changes by that edge's shift.", "With r²SCAN, VASP also relaxed the states that are stable or nearly so in a larger supercell, of 252 atoms whose images lie 14.1 Å apart, and corrected them likewise. That changed their energies by −0.05 eV at +1, −0.08 eV at 0, −0.15 eV at −1 and −0.16 eV at −2. The results include those changes, while the structures, the relaxation that follows a capture and any other state's energy are the first cell's. Counting from the valence-band top, the first cell alone gave (+1/0) at 1.03 eV; (0/−2) at 3.26 eV.", "The level (0/−2) takes more than one electron at once (negative U), and there the charge −1 lies 0.21 eV higher.", "At a charge of −2, it has 2 Ge at 1.81 to 1.87 Å, and one O atom has moved 1.2 Å away from it. At a charge of 0, it has 1 O at 1.43 Å. At a charge of +1, with one unpaired electron and 44% of the atoms' spin on one O, it has 1 O at 1.38 Å.", "At a charge of +2 it or the atoms near it can rearrange, but the best such structure that was found misses being stable by 0.43 eV where it comes nearest: it has 2 O at 1.46 to 1.65 Å.", "These energies put the crystal 42 meV per atom above its competing phases of other formulas, so it is taken as level with them, which narrows the chemical potentials' range or fixes them. From its element at 0 K, whatever else that would form, it costs 1.10 eV less.", "At a charge of +1 the defect can capture an electron from the conduction-band bottom, which frees 2.27 eV. The atoms then move, by 2.0 amu^½ Å in mass-weighted distance, and give 1.03 eV to phonons, so the emission peaks at 1.24 eV. Of that relaxation, 0.35 eV is the correction for the cell's size, mostly for the ions' polarisation beyond it. The motion and its forces are only those within the cell. By the forces that set off that motion, the phonons' mean energy is 70 meV, and so the Huang–Rhys factor is 15. That makes the band 0.63 eV wide at half its height in the cold, and 0.68 eV at 300 K. The two states' parabolas cross 0.38 eV up, which is the classical barrier to capture without light. Any error in HSE06's gap passes into these energies. Stiff modes rule the phonons' mean energy, so the Huang–Rhys factor is a lower bound. In our tests in GaN, this method's emission peaks were 0.15 to 0.9 eV too low.", "That near the conduction-band bottom, and at so high a charge, (0/−2) may not lie in the gap at all, given the error of the correction for the cell's size.", "The level (0/−2) lies inside r²SCAN's own conduction band, and would leave the gap if it moved with that edge to HSE06's. Each charge's spin was chosen in PBEsol, at a k-point that splits degenerate levels, so a higher one may be the true one. Only its likeliest places were calculated, so a lower one may have been missed. Only the nearest neighbours are listed, so longer bonds may be left out. HSE06 often makes so wide a gap too narrow, by a few tenths of an eV or, in the widest, by over 2 eV, so levels may lie further from one edge or both than is given, and one just inside the true gap may be missed. The edges' error also passes into the formation energies of charged states, and of those with a shallow or localised carrier."]}, "run_times": {"this_property": ["Our DFT code, r²SCAN single point (12 atoms, 72 k-points): 5 s on 4 vCPUs (Intel Xeon 6975P-C).", "Our DFT code, HSE06 single point (12 atoms, 108 k-points): 17 s on 16 vCPUs (AMD EPYC).", "Our DFT code, r²SCAN single point with band energies (12 atoms, 192 k-points, bands at 4 k-points): 6 s on 4 vCPUs (AMD EPYC 9R45).", "Our DFT code, r²SCAN DFPT Γ-point phonons, permittivity and Born charges with their ground state (12 atoms, 5×5×5 k-mesh, further k-points of its own for the field's response): 95 s on 4 vCPUs (Intel Xeon 6975P-C).", "pydefect, finite-size charge corrections, 39 runs: 2 to 5 s each on 4 vCPUs, summing to 1.9 min.", "Its runs, timed or not, include those on the perfect crystal, and any on an element, but not those behind its hull of competing phases."]}}